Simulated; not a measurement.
{"material": "amorphous Ta₆₈Zr₁₈Al₁₄ oxide", "nominal_atomic_percent": {"Al": 4.28, "O": 69.42, "Ta": 20.8, "Zr": 5.5}, "how_its_cells_were_made": "The learned potential PET-MAD-S 1.6 cooled 6 melts of about 100 atoms (starting temperature 4100 to 4500 K) at 90 to 99 K/ps, with its pressure corrected to DFT's, to 45% of their starting temperature, and then to 300 K in a few ps. VASP, in r²SCAN+rVV10 without spin, then relaxed each glass's atoms and volume at 0 K. Springs kept the hot anions from pairing. So fast a quench leaves more disorder than a real glass has, and the composition may really crystallise or unmix.", "cell": "Number 4 of 6. One cell's values scatter about the glass's.", "atoms_in_the_cell": {"Al": 4, "O": 68, "Ta": 20, "Zr": 6}, "structure": {"method": "A learned potential's quench, last relaxed in r²SCAN+rVV10 by our DFT code.", "cubic_cell_side_angstrom": 11.088, "positions_angstrom": {"Al": [[1.41, 7.01, 8.39], [4.12, 0.57, 7.67], [1.6, 6.51, 2.66], [1.13, 2.06, 10.97]], "O": [[9.73, 3.32, 5.26], [8.01, 1.5, 8.24], [3.87, 5.01, 0.28], [8.28, 0.56, 5.72], [9.48, 5.24, 10.48], [10.04, 5.89, 5.21], [0.98, 9.47, 2.27], [2.57, 0.89, 3.63], [6.02, 10.01, 3.99], [9.04, 9.7, 2.76], [10.09, 0.95, 1.8], [0.74, 3.45, 7.08], [7.69, 7.12, 3.98], [8.15, 7.06, 7.1], [10.78, 0.79, 6.78], [0.15, 1.76, 9.55], [10.55, 8.46, 5.76], [6.41, 5.95, 0.44], [1.6, 7.26, 4.22], [6.63, 10.18, 7.15], [7.11, 9.76, 1.38], [3.33, 3.36, 4.81], [6.55, 2.9, 6.1], [0.73, 10.31, 4.98], [3.35, 10.0, 0.49], [2.53, 7.39, 1.42], [0.55, 3.61, 0.5], [2.51, 1.12, 7.48], [8.95, 4.49, 7.75], [9.43, 9.96, 7.58], [3.29, 9.54, 4.92], [0.14, 6.25, 1.72], [5.14, 7.37, 7.41], [4.41, 7.68, 10.45], [6.31, 3.93, 1.74], [4.88, 0.74, 6.05], [2.91, 6.04, 8.8], [0.54, 9.95, 9.46], [0.58, 2.47, 3.37], [4.97, 0.48, 2.11], [5.26, 2.18, 3.81], [4.07, 10.0, 8.28], [8.34, 9.23, 5.05], [6.42, 5.71, 9.06], [0.12, 6.02, 7.75], [8.49, 10.88, 10.21], [5.52, 1.32, 8.42], [7.28, 3.35, 10.19], [1.4, 7.53, 10.12], [7.74, 2.0, 3.36], [3.19, 2.47, 1.66], [10.22, 9.57, 0.37], [9.56, 3.61, 2.27], [5.29, 2.31, 0.24], [6.5, 8.89, 9.78], [4.57, 4.84, 6.47], [2.17, 4.87, 2.85], [2.78, 1.79, 10.2], [4.68, 4.01, 9.16], [7.55, 1.19, 0.95], [1.89, 8.12, 7.13], [6.05, 7.73, 2.22], [8.58, 5.82, 1.93], [9.31, 7.84, 9.44], [1.49, 0.59, 0.9], [10.12, 0.59, 4.19], [6.0, 5.01, 3.97], [5.31, 0.0, 10.65]], "Ta": [[5.62, 9.03, 8.14], [5.77, 4.3, 10.76], [5.24, 3.71, 5.04], [2.36, 3.07, 3.21], [6.25, 2.03, 2.12], [10.27, 4.84, 1.03], [6.83, 5.89, 2.32], [3.04, 6.57, 10.88], [1.68, 8.68, 5.38], [9.78, 9.63, 9.39], [7.31, 8.97, 3.25], [0.82, 1.73, 7.82], [9.87, 10.44, 5.75], [6.91, 1.12, 6.83], [4.69, 5.59, 8.12], [3.71, 0.92, 0.46], [10.39, 4.66, 6.65], [8.91, 10.74, 1.15], [8.94, 7.4, 5.5], [9.58, 2.38, 3.68]], "Zr": [[4.34, 0.09, 4.23], [1.32, 9.4, 0.33], [8.43, 6.05, 8.98], [6.92, 1.36, 9.97], [0.75, 0.19, 3.01], [5.4, 9.23, 0.36]]}}, "density": {"method": "The volume that VASP's r²SCAN+rVV10 gave after the learned potential's quench.", "known_error": "It was 4% from the measured density (root mean square) in 45 oxide glasses and dense films.", "g_per_cm3": 6.53}, "thermal_conductivity": {"method": "Calculated by the harmonic theory of Allen and Feldman, in r²SCAN+rVV10 without spin, by our plane-wave PAW DFT code. That relaxed the cell's atoms again at its volume, to 0.003 eV/Å, and found its force constants by perturbation theory, at 500 eV and Γ. They were interpolated to 4×4×4 wavevectors, with the long-ranged forces of the Born charges. A mode's diffusivity sums its couplings to the others by the heat flux, and we gave that sum's delta function a Gaussian's standard deviation of 1.1 meV, which is four spacings of the lower half of the modes. The modes have Bose–Einstein statistics, and the structure is frozen at every temperature. Anharmonicity, the long free paths of sound waves, any electrons' heat and a film's interfaces are left out.", "known_error": "It usually reads low, and it failed its check on films. For about 55 bulk oxide glasses at room temperature, it gave a median 0.8 of the measured value, and 0.65 to 1.1 for eight in ten. About a quarter of those were measured as diffusivities, which we multiplied by our own heat capacities. For 19 oxide and nitride films the median was 0.8 too, but that range was 0.5 to 1.6, and it predicted the changes between one laboratory's films no better than assuming none. In–Zn and In–Ga–Zn oxides read 0.45 to 0.75, and no oxide of Hf or Zr could be checked. Other temperatures are nearly unchecked, and the cold values can be much lower still, as Si₃N₄'s was at 100 K.", "at_300_k_w_per_m_k": 0.685, "along_x_y_and_z_at_300_k_w_per_m_k": [0.677, 0.674, 0.705], "by_temperature_w_per_m_k": {"100 K": 0.367, "150 K": 0.489, "200 K": 0.575, "250 K": 0.638, "300 K": 0.685, "400 K": 0.748, "500 K": 0.785, "600 K": 0.808}}, "dielectric_response": {"method": "Perturbation theory in r²SCAN+rVV10 by our DFT code, on a shifted 2×2×2 mesh, with the ions' part from the harmonic modes at Γ. One soft mode can dominate that part in a cell.", "known_error": "These weren't themselves checked against measurements. In 356 oxide cells both constants were a median 2% above those of a method in VASP, whose static constant erred by about 25% against measured oxides. That one was 1.6 to 1.8 times too high for five of nine films with much La or Zr, and only 0.4 to 0.6 of the four highest measured constants, those of Nb₂O₅, SrTa₂O₆, LaLuO₃ and a bismuth borate.", "electronic_dielectric_constant": 3.96, "static_dielectric_constant": 14.0, "mean_born_charges_e": {"Al": 3.29, "O": -2.3, "Ta": 5.59, "Zr": 5.27}}, "run_times": ["r²SCAN+rVV10 relaxation, perturbation theory with a field and Allen–Feldman sums in our DFT code (98 atoms): 357 s on 16 vCPUs (AMD EPYC)."]}